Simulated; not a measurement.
{"formula": "LiCa2NSe", "space_group": "P4/mmm", "property": "effective masses", "method": {"name": "r²SCAN without spin–orbit coupling or phonons, as the bare bands' conductivity masses, averaged over each edge's carriers at 300 K", "program": "The DFT code and BoltzTraP2 26.3.1", "known_error": "In our tests against HSE06 with spin–orbit coupling, r²SCAN's mean masses were 8% off for the electrons of 12 semiconductors and 13% off for the holes of nine, which were mostly too light."}, "notes": ["A carrier's mass is the harmonic mean over directions.", "The distance to the next band is the least at one k-point, among the states within 0.1 eV of the edge.", "Spin–orbit coupling splits a degenerate valence top, and can make the holes' density-of-states mass lighter.", "The remaining notes are on the crystal's structure and ground state.", "The gap in r²SCAN is typically 20 to 30% too narrow, by our tests."], "structure": {"cell": {"a": 4.795, "c": 4.01}, "sites": [["Li", "1a", 0, 0, 0], ["Ca", "2e", 0, 0.5, 0.5], ["N", "1b", 0, 0, 0.5], ["Se", "1c", 0.5, 0.5, 0]], "relaxed_in": "r²SCAN", "starting_structure": "a calculated one from the Alexandria database"}, "values": {"electron_mass_mₑ": 0.42, "electron_masses_by_direction_mₑ": {"in the ab plane": 0.45, "along c": 0.36}, "electron_density_of_states_mass_mₑ": 0.39, "effective_density_of_conduction_states_at_300_K_per_cm3": 6.2e+18, "conduction_bottom_at": "Γ", "distance_to_the_next_conduction_band_eV": 1.06, "hole_mass_mₑ": 0.74, "hole_masses_by_direction_mₑ": {"in the ab plane": 0.51, "along c": 8.0}, "hole_density_of_states_mass_mₑ": 1.8, "effective_density_of_valence_states_at_300_K_per_cm3": 6e+19, "valence_top_at": "Γ", "distance_to_the_next_valence_band_eV": 0.0}, "ground_state": {"method": "r²SCAN", "program": "dft", "energy_above_hull_meV_per_atom": 0, "magnetic_order": "none"}, "notes_on_the_results": {"notes": ["Two bands meet at the valence top, to within 5 meV."]}, "run_times": {"this_property": ["r²SCAN single point with band energies, 7 runs (5 atoms, 96 k-points): from 2 s (bands at 1 k-point) to 5 s (bands at 320 k-points) on 4 vCPUs (AMD EPYC), summing to 27 s.", "BoltzTraP2, band interpolation and Boltzmann transport (5 atoms, 3 bands, 571 irreducible k-points): 23 s on 4 vCPUs (Intel Xeon).", "Together these used 3.3 vCPU-minutes."]}}